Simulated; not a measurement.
{"formula": "RbPuTiBr6", "space_group": "Cc", "property": "band gap", "method": {"name": "HSE06, without phonons or spin–orbit coupling", "program": "dft", "known_error": "We have no test on such magnets, and in our tests on four magnetic dioxides of actinides HSE06 missed the measured gap by 0.3 eV on average."}, "notes": ["HSE06 can hold up moments and open a false gap in a compound that is really a metal, as many with one d electron or a mixed valence are.", "Spin–orbit coupling, which is left out, splits a partly filled f shell, and may change this gap markedly.", "Coordinates of k are in the reciprocal axes of the conventional cell.", "The remaining notes are on the crystal's structure and ground state.", "A partly filled 5f shell has several states in r²SCAN, and a calculation can end in one that is up to 0.1 eV per atom above the lowest, with another gap and another ranking of the magnetic orders.", "r²SCAN puts the filled 5f levels of plutonium too high and the empty ones too low, so the real gap may be much wider than r²SCAN's, as it was by 1.5 to 2 eV in our tests of three dioxides.", "r²SCAN+U+rVV10 can choose the wrong magnetic order, or give one to a crystal that really has none.", "With a U, an order of the d orbitals can distort a crystal far more than it really does."], "caution": "The crystal's structure or ground state is in some doubt; see the notes after the results.", "structure": {"cell": {"a": 7.2, "b": 12.526, "c": 14.553, "beta": 90.1}, "sites": [["Rb", "4a", 0, 0.0015, 0], ["Pu", "4a", 0.0011, 0.3326, 0.25], ["Ti", "4a", 0.4998, 0.1675, 0.2502], ["Br", "4a", 0.1308, 0.4909, 0.6409], ["Br", "4a", 0.1714, 0.1881, 0.6396], ["Br", "4a", 0.2033, 0.1856, 0.1344], ["Br", "4a", 0.3045, 0.3207, 0.8595], ["Br", "4a", 0.324, 0.3065, 0.3635], ["Br", "4a", 0.3726, 0.0093, 0.3619]], "relaxed_in": "r²SCAN+U+rVV10 (U = 1.4 eV on Ti)", "starting_structure": "a calculated one from the Alexandria database"}, "values": {"band_gap_eV": 1.67, "gap_type": "direct", "valence_top_at": "zone-boundary point k = (0, 1, 0)", "conduction_bottom_at": "zone-boundary point k = (0, 1, 0)", "least_direct_gap_eV": 1.67, "band_gap_with_spin_orbit_eV": null, "sizes_of_the_largest_moments_within_atomic_spheres_μB": {"Pu": 4.82, "Ti": 1.62}}, "ground_state": {"method": "r²SCAN+U+rVV10", "program": "dft", "energy_above_hull_meV_per_atom": 49, "band_gap_eV": 0.69, "band_gap_with_spin_orbit_eV": 0.79, "magnetic_order": "ferromagnetic"}, "notes_on_the_results": {"notes": ["Both edges belong to the majority spin.", "HSE06 with spin–orbit coupling isn't set up here for magnets. The change that the coupling makes in r²SCAN+U+rVV10 would leave a gap of 1.78 eV, but what it does to this partly filled shell there needn't hold in HSE06.", "The remaining notes are on the crystal's structure and ground state.", "The crystal's relaxation began in space group P-31c with 18 atoms in the primitive cell, and didn't keep that symmetry.", "The ground state's moments on plutonium are the spins alone, without the orbital moments that spin–orbit coupling brings. The real moments on plutonium, and their order, may be quite different, or they may vanish."]}, "run_times": {"this_property": ["HSE06 single point with band energies, with its SCF unconverged, 2 runs (18 atoms, 12 k-points, bands at 4 k-points, spin-polarised): 36 to 55 s each on 32 vCPUs (AMD EPYC).", "PBEsol+U single point, 2 runs (18 atoms, 4 k-points, spin-polarised): 10 to 56 s each on 4 vCPUs (AMD EPYC).", "PBEsol+U search for the lowest filling of the orbitals (18 atoms, 4 k-points, spin-polarised, light settings): 76 s on 4 vCPUs (AMD EPYC).", "HSE06 single point with band energies (18 atoms, 12 k-points, bands at 4 k-points, spin-polarised): 6.3 min on 32 vCPUs (AMD EPYC).", "Together these used 4.3 vCPU-hours."]}}